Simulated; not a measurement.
{"material": "amorphous SiO₂/largely crystalline HfO₂ with an oxide layer of 75% Na and 25% Tb", "family": "dipole layers between amorphous silica and largely crystalline hafnia", "design": {"dopant": "Na", "codopant": "Tb", "share": 25}, "added_cations_1e14_per_cm2": {"Na": 5.44, "Tb": 1.81}, "method": "Learned potentials made this structure. NEP89 quenched the two films, and PET-MAD relaxed them, and then, with every mass set to 25 u, melted the middle of the stack at 5000 K, held it at 3200 K for 4.5 ps, cooled it to 1400 K in 9 ps and then to 100 K, and relaxed it. r²SCAN in our DFT code at 500 eV (PAW, Γ point, dipole correction) then relaxed it for up to 12 steps, towards 0.12 eV/Å. Atoms tagged 0 stayed where the potentials put them, and those tagged 2 moved as one body. The undoped stacks' and crystalline oxides' values were calculated beforehand in our DFT code, with the same PAW files. A threshold shift is the vacuum step of a blank, which is the same stack with a layer of HfO₂, less this stack's. The learned potential is poor for open 4f shells, so it melted Y in place of Tb, and only the DFT relaxation tells the two apart. There Tb is trivalent, with its 4f electrons held in the core, so their levels are left out of the gap.", "check_against_measurements": "This method missed its check: for six elements, differences between mean shifts were 0.32 V off, where 0.25 was allowed and predicting no change gives 0.44. That supports a large change's direction, and not its size. The other quantities are unchecked. No measured shift was compared for Na. No measured shift was compared for Tb.", "limits": "There is no silicon channel, gate metal or fixed charge, and the layer was put at the interface by hand. The potentials have no explicit long-range electrostatics. PET-MAD's energies favour large dipoles more than r²SCAN's do, so it probably exaggerates differences between layers. The slab's free faces can set its gap. The melt's height is fixed by an assumed volume for each oxide, which the added thickness mostly repeats.", "note": "This is one small glass. Its step scatters from glass to glass by 0.6 to 1.2 V, depending on the layer, so only the mean of many is a prediction. A state's shares are as our DFT code divides it among the atoms, and another division would give other shares.", "caution": "Some of these results are doubtful; see the notes after them.", "zero_of_the_shifts": "The blank only adds HfO₂ to HfO₂, which should shift nothing, yet its vacuum step lies 0.26 ± 0.05 V from that of the stack with no layer, for an unknown cause. So the zero of these shifts is unsure by about that much, and those from the blank were mostly more negative than the measured ones.", "threshold_shift_of_all_cells_V": {"mean": -1.317, "standard_error": 0.083, "cells": 126, "mean_from_the_stack_with_no_layer": -1.059}, "r2SCAN": {"vacuum_step_hafnia_less_silica_eV": 0.345, "slab_gap_eV": 3.654, "highest_filled_state_shares": {"O": 0.96, "Si": 0.0, "Hf": 0.04, "Na": 0.0, "Tb": 0.0}, "lowest_empty_state_shares": {"O": 0.65, "Si": 0.26, "Hf": 0.01, "Na": 0.06, "Tb": 0.02}, "threshold_shift_V": -1.915, "largest_force_left_eV_per_angstrom": 0.09, "dopants": {"Na": {"effective_coordination_number": 4.48, "oxygen_bond_angstrom": 2.418, "share_of_its_oxygens_on_Si": 0.78, "share_of_its_oxygens_on_Hf": 0.43}, "Tb": {"effective_coordination_number": 4.83, "oxygen_bond_angstrom": 2.286, "share_of_its_oxygens_on_Si": 0.25, "share_of_its_oxygens_on_Hf": 0.75}}, "Si_O_Si_bridges": 40, "oxygens_on_one_Si": 15, "O_O_bonds": 0}, "structure_from_the_learned_potentials": {"cell_angstrom": [10.5, 10.5, 28.0], "elements": "O Si Si O O Si Si O O Si O O O O O O Si Si O O O O O Si O O O O O Si O O Si Si Si O O O O O Si O Si O O Si O Si O O O O O O Si Si Si O Si O Si O O O O O Si Si Si O O O O O O O Hf O O Hf Hf O Hf O Hf O O Hf O O O Hf O O Hf O Hf O O Hf O O O O Hf O O O Hf Hf O O O Hf O Hf O Hf O O O Hf O Hf O Hf O O O Hf O O Hf O O Hf O Hf O O O Hf O O Na O O Na Tb Tb Na O O Na Na Na O O", "tags": "01110110100100100000110011110000010110001101001101000110001101001101100012212112121121211212222111121122221221122221211121122112121112212211212211111111111111", "positions_angstrom": [[3.617, 1.126, 7.165], [1.236, 1.646, 10.608], [8.91, 1.71, 11.64], [8.541, 0.919, 10.214], [2.63, 7.328, 5.339], [8.696, 5.242, 14.832], [4.839, 1.312, 13.669], [6.095, 4.151, 5.576], [6.012, 7.037, 10.866], [1.507, 3.139, 5.962], [9.418, 0.23, 5.793], [1.671, 8.034, 9.718], [2.141, 4.634, 5.722], [0.182, 6.115, 5.785], [6.032, 2.858, 9.934], [10.441, 2.784, 5.629], [6.279, 2.517, 5.766], [1.749, 6.162, 6.115], [7.219, 9.412, 6.644], [8.988, 1.961, 7.716], [2.405, 5.034, 14.112], [10.414, 2.362, 11.316], [2.459, 2.173, 5.065], [8.832, 9.543, 6.745], [8.254, 3.674, 14.726], [3.847, 0.031, 13.393], [9.372, 7.428, 10.828], [1.954, 9.035, 12.146], [9.32, 8.074, 6.349], [2.61, 7.685, 8.434], [4.846, 8.746, 6.106], [6.202, 2.205, 7.365], [6.778, 5.261, 6.566], [6.34, 7.386, 15.358], [9.443, 6.507, 6.721], [0.518, 0.87, 9.368], [7.846, 2.9, 11.781], [1.699, 2.822, 7.556], [9.465, 6.393, 8.352], [7.808, 2.2, 5.314], [2.647, 8.094, 11.083], [4.017, 8.729, 10.452], [3.26, 8.761, 5.882], [0.578, 5.427, 10.457], [5.09, 1.649, 5.049], [9.194, 1.832, 6.091], [2.579, 2.196, 9.779], [2.279, 10.391, 12.981], [9.324, 9.931, 8.244], [5.794, 4.483, 12.097], [3.969, 6.852, 8.748], [2.619, 8.9, 7.36], [6.53, 4.688, 8.066], [1.957, 1.04, 11.895], [6.214, 3.088, 11.565], [3.077, 2.262, 8.192], [6.088, 8.315, 7.012], [6.265, 6.781, 6.521], [10.146, 6.522, 9.833], [1.394, 10.351, 14.276], [3.602, 1.123, 5.535], [5.374, 1.856, 12.242], [8.343, 5.433, 6.222], [1.749, 6.509, 7.722], [8.737, 0.618, 12.826], [6.236, 8.079, 16.829], [5.746, 3.326, 8.443], [9.468, 0.898, 8.887], [5.077, 7.636, 9.788], [5.972, 8.356, 8.644], [3.092, 10.142, 5.032], [4.138, 3.494, 8.293], [5.532, 4.412, 17.714], [0.273, 7.958, 20.945], [0.322, 9.709, 22.899], [6.078, 0.792, 14.547], [1.688, 9.707, 21.424], [3.964, 2.406, 14.561], [0.911, 7.256, 17.148], [6.937, 2.7, 21.443], [2.37, 8.042, 18.5], [5.525, 0.955, 20.954], [7.946, 10.25, 14.491], [2.838, 2.177, 18.924], [9.528, 4.452, 22.535], [6.786, 9.855, 19.218], [8.38, 9.705, 22.965], [9.541, 2.742, 16.007], [2.894, 8.512, 16.518], [8.048, 4.45, 21.156], [6.856, 2.568, 19.426], [6.937, 6.202, 21.443], [3.123, 9.705, 22.959], [8.382, 6.205, 22.965], [1.688, 2.706, 21.422], [4.101, 9.435, 18.835], [5.77, 8.042, 18.766], [9.083, 5.367, 18.591], [6.767, 8.576, 14.338], [6.94, 9.702, 21.438], [8.354, 0.978, 16.056], [1.576, 9.777, 19.301], [5.567, 2.701, 22.915], [5.521, 4.45, 20.956], [1.686, 6.207, 21.424], [2.803, 7.958, 21.14], [0.447, 3.143, 17.59], [8.051, 7.952, 21.151], [9.527, 7.954, 22.534], [7.262, 4.443, 18.672], [4.068, 6.884, 18.43], [5.522, 7.946, 20.956], [8.381, 2.7, 22.968], [9.529, 0.954, 22.534], [5.567, 6.199, 22.915], [0.817, 1.087, 18.533], [0.271, 4.456, 20.943], [4.428, 0.851, 19.117], [7.402, 6.133, 15.329], [1.514, 7.472, 14.445], [0.324, 2.707, 22.9], [0.782, 9.071, 15.667], [0.956, 0.211, 16.847], [4.27, 4.455, 22.537], [5.566, 9.703, 22.906], [2.887, 6.664, 15.628], [1.748, 6.078, 19.254], [2.805, 0.955, 21.138], [5.476, 1.143, 17.528], [4.27, 7.954, 22.537], [0.662, 2.707, 14.776], [9.326, 5.803, 13.468], [7.548, 1.133, 18.095], [2.801, 4.459, 21.141], [0.323, 6.205, 22.901], [2.365, 3.439, 15.224], [0.276, 0.96, 20.943], [4.271, 0.954, 22.535], [4.808, 6.823, 14.992], [6.722, 6.348, 19.348], [8.054, 0.953, 21.148], [0.295, 5.307, 17.839], [3.124, 2.706, 22.951], [3.124, 6.208, 22.956], [4.763, 6.223, 12.72], [2.785, 6.622, 11.658], [9.411, 9.081, 15.156], [4.681, 9.92, 15.991], [0.873, 6.076, 12.844], [3.742, 4.706, 18.752], [7.661, 5.814, 11.808], [9.904, 5.043, 15.962], [2.594, 4.873, 16.736], [6.144, 3.075, 15.803], [7.763, 8.911, 10.459], [2.804, 4.894, 9.929], [9.397, 0.918, 18.618], [8.018, 3.104, 17.348]]}, "structure_after_r2SCAN": {"cell_angstrom": [10.5, 10.5, 28.0], "elements": "O Si Si O O Si Si O O Si O O O O O O Si Si O O O O O Si O O O O O Si O O Si Si Si O O O O O Si O Si O O Si O Si O O O O O O Si Si Si O Si O Si O O O O O Si Si Si O O O O O O O Hf O O Hf Hf O Hf O Hf O O Hf O O O Hf O O Hf O Hf O O Hf O O O O Hf O O O Hf Hf O O O Hf O Hf O Hf O O O Hf O Hf O Hf O O O Hf O O Hf O O Hf O Hf O O O Hf O O Na O O Na Tb Tb Na O O Na Na Na O O", "tags": "01110110100100100000110011110000010110001101001101000110001101001101100012212112121121211212222111121122221221122221211121122112121112212211212211111111111111", "positions_angstrom": [[3.617, 1.126, 7.165], [1.252, 1.632, 10.592], [8.944, 1.725, 11.628], [8.559, 0.929, 10.211], [2.63, 7.328, 5.339], [8.772, 5.258, 14.8], [4.897, 1.296, 13.631], [6.095, 4.151, 5.576], [6.006, 7.046, 10.873], [1.507, 3.139, 5.962], [9.418, 0.23, 5.793], [1.692, 8.066, 9.714], [2.141, 4.634, 5.722], [0.182, 6.115, 5.785], [6.057, 2.856, 9.922], [10.441, 2.784, 5.629], [6.279, 2.517, 5.766], [1.749, 6.162, 6.115], [7.219, 9.412, 6.644], [8.988, 1.961, 7.716], [2.543, 5.064, 14.086], [10.446, 2.37, 11.294], [2.459, 2.173, 5.065], [8.832, 9.543, 6.745], [8.344, 3.686, 14.686], [3.904, 0.021, 13.326], [9.322, 7.445, 10.805], [1.972, 9.026, 12.142], [9.32, 8.074, 6.349], [2.61, 7.685, 8.434], [4.846, 8.746, 6.106], [6.202, 2.205, 7.365], [6.778, 5.261, 6.566], [6.425, 7.409, 15.326], [9.443, 6.507, 6.721], [0.529, 0.872, 9.346], [7.883, 2.915, 11.761], [1.699, 2.822, 7.556], [9.465, 6.393, 8.352], [7.808, 2.2, 5.314], [2.671, 8.109, 11.064], [4.033, 8.757, 10.434], [3.26, 8.761, 5.882], [0.577, 5.444, 10.455], [5.09, 1.649, 5.049], [9.194, 1.832, 6.091], [2.589, 2.191, 9.77], [2.329, 10.386, 12.957], [9.324, 9.931, 8.244], [5.828, 4.496, 12.073], [3.969, 6.852, 8.748], [2.619, 8.9, 7.36], [6.53, 4.688, 8.066], [1.986, 1.019, 11.86], [6.252, 3.099, 11.549], [3.077, 2.262, 8.192], [6.088, 8.315, 7.012], [6.265, 6.781, 6.521], [10.096, 6.504, 9.851], [1.456, 10.378, 14.257], [3.602, 1.123, 5.535], [5.419, 1.858, 12.207], [8.343, 5.433, 6.222], [1.749, 6.509, 7.722], [8.801, 0.626, 12.802], [6.347, 8.139, 16.781], [5.746, 3.326, 8.443], [9.474, 0.896, 8.884], [5.077, 7.643, 9.79], [5.972, 8.356, 8.644], [3.092, 10.142, 5.032], [4.138, 3.494, 8.293], [5.611, 4.453, 17.634], [0.3, 8.011, 20.883], [0.349, 9.762, 22.838], [6.142, 0.77, 14.491], [1.715, 9.761, 21.363], [4.033, 2.39, 14.524], [1.016, 7.285, 17.092], [6.963, 2.754, 21.382], [2.435, 8.092, 18.485], [5.552, 1.009, 20.893], [8.021, 10.246, 14.462], [2.924, 2.239, 18.851], [9.555, 4.505, 22.474], [6.826, 9.897, 19.163], [8.407, 9.758, 22.903], [9.614, 2.748, 15.983], [2.946, 8.598, 16.49], [8.075, 4.504, 21.095], [6.895, 2.616, 19.362], [6.963, 6.255, 21.381], [3.15, 9.759, 22.898], [8.409, 6.258, 22.903], [1.714, 2.76, 21.361], [4.157, 9.462, 18.809], [5.822, 8.082, 18.709], [9.133, 5.441, 18.497], [6.858, 8.565, 14.268], [6.967, 9.756, 21.377], [8.404, 0.988, 16.009], [1.632, 9.834, 19.238], [5.593, 2.754, 22.854], [5.548, 4.504, 20.895], [1.713, 6.261, 21.363], [2.829, 8.011, 21.079], [0.486, 3.172, 17.574], [8.078, 8.006, 21.09], [9.553, 8.007, 22.473], [7.328, 4.49, 18.606], [4.126, 6.922, 18.296], [5.549, 8.0, 20.895], [8.408, 2.754, 22.907], [9.556, 1.008, 22.472], [5.594, 6.252, 22.854], [0.85, 1.132, 18.495], [0.298, 4.509, 20.882], [4.472, 0.885, 19.062], [7.474, 6.144, 15.305], [1.611, 7.498, 14.442], [0.351, 2.76, 22.839], [0.851, 9.108, 15.66], [0.958, 0.281, 16.794], [4.296, 4.508, 22.476], [5.593, 9.756, 22.844], [2.967, 6.719, 15.667], [1.808, 6.128, 19.205], [2.832, 1.008, 21.077], [5.524, 1.156, 17.47], [4.297, 8.007, 22.476], [0.76, 2.78, 14.756], [9.371, 5.829, 13.426], [7.593, 1.167, 18.052], [2.828, 4.513, 21.079], [0.349, 6.258, 22.84], [2.465, 3.474, 15.199], [0.303, 1.014, 20.881], [4.298, 1.007, 22.474], [4.885, 6.866, 14.994], [6.748, 6.382, 19.288], [8.08, 1.007, 21.087], [0.361, 5.34, 17.798], [3.151, 2.759, 22.89], [3.151, 6.261, 22.895], [4.756, 6.194, 12.748], [2.834, 6.629, 11.612], [9.489, 9.091, 15.108], [4.762, 9.942, 15.971], [0.957, 6.086, 12.891], [3.817, 4.732, 18.734], [7.669, 5.872, 11.856], [9.989, 5.078, 15.913], [2.649, 4.888, 16.712], [6.215, 3.074, 15.764], [7.734, 8.953, 10.564], [2.831, 4.903, 9.979], [9.438, 0.93, 18.569], [8.095, 3.127, 17.3]]}, "notes_on_the_results": {"known_limit": "Where our DFT code holds a lanthanide's 4f shell in the core, it uses pslibrary's PAW files with an added f projector. That projector was set by agreement with VASP, so a repeat in VASP isn't wholly independent. "}, "run_times": ["melt and quench of 2 cells with the learned potential PET-MAD, 64 runs (158 atoms): 2,491 to 6,196 s each on 4 vCPUs (AMD EPYC, Intel Xeon).", "r²SCAN relaxation in our DFT code, 127 runs (158 atoms): 100 to 1,220 s each on 16 vCPUs (AMD EPYC, Intel Xeon).", "HSE06 single point in our DFT code, 4 runs (158 atoms): 748 to 918 s each on 16 vCPUs (Intel Xeon)."]}